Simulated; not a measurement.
{"formula": "Ca6Ge2O", "space_group": "Fm-3m", "property": "Bader charges", "method": {"name": "r²SCAN, with Bader's analysis of the density", "program": "our DFT code", "known_error": "In our tests on over 100 crystals, our DFT code's and VASP's mean charges of an element differed by 0.01 e in the median, and by about 0.3 e at most, in perchlorates, where our DFT code's match a calculation with all the electrons."}, "notes": ["A Bader charge is not an oxidation state: in a salt it's usually smaller, and in an alloy it also counts how the atoms share the space.", "Our own script averages the atoms' charges, and gives any maximum of the density on a bond between two like atoms of a non-metal or metalloid to those atoms."], "structure": {"cell": {"a": 9.562}, "sites": [["Ca", "24e", 0.2461, 0, 0], ["Ge", "8c", 0.25, 0.25, 0.25], ["O", "4a", 0, 0, 0]], "relaxed_in": "r²SCAN", "starting_structure": "a calculated one from the Materials Project"}, "values": {"mean_charges_e": {"Ca": 1.28, "Ge": -2.57, "O": -1.55}, "mean_basin_volumes_Å3": {"Ca": 15.6, "Ge": 49.4, "O": 15.3}, "electrons_outside_the_atoms_per_formula_unit": 0.98}, "ground_state": {"method": "r²SCAN", "program": "our DFT code", "energy_above_hull_meV_per_atom": 90, "magnetic_order": "none"}, "notes_on_the_results": {"notes": ["The density has maxima away from the nuclei, whose 0.98 electrons per formula unit belong to no atom.", "The basins leave out 5% of the cell, where the density is under 0.001 electrons per bohr³ or belongs to no atom.", "The remaining notes are on the crystal's structure and ground state.", "Another structure of this formula, one from Alexandria in space group P2_1/c, lies 25 meV per atom below the crystal.", "At its size, the gap in r²SCAN is typically 20 to 40% too narrow, by our tests, and can be under half the real one."]}, "run_times": {"this_property": ["Our DFT code, r²SCAN single point with Bader charges (9 atoms, 6×6×6 k-mesh): 9 s on 4 vCPUs (AMD EPYC)."]}}